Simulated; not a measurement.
{"title": "Condensation, on hydroxylated α-Al₂O₃(0001), with 15.3 bridging OH per nm²: first BCl₃ binds at O–H and loses Cl as HCl; then H₂O replaces the grafted group's Cl with OH, releasing HCl (twice); and in this step the grafted group loses OH as H₂O to another O–H", "sort": "condensation", "process": "Steps of this sort occur in a film's cross-linking during atomic layer deposition. These molecules and this surface are one of many combinations that were calculated for comparison, and need not be a working process.", "equation": "O–H* + O–B(OH)₂* → (O)₂B(OH)* + H₂O", "notation": "A star marks what is bound to the surface. The atoms before a grafted atom count the surface's hydrogens that its ligands have taken, and it may be bonded to more.", "surface": "hydroxylated α-Al₂O₃(0001), with 15.3 bridging OH per nm², carrying the product of O–H* + BCl₃ → O–BCl₂* + HCl, and then of O–BCl₂* + H₂O → O–BCl(OH)* + HCl, and then of O–BCl(OH)* + H₂O → O–B(OH)₂* + HCl. Its B atom is bonded to one O of the face's own", "molecules": ["BCl₃, boron trichloride", "H₂O, water"], "series": [{"series": "on several surfaces: first BCl₃ binds at X–H and loses Cl as HCl; then H₂O replaces the grafted group's Cl with OH, releasing HCl (twice); and in this step the grafted group loses OH as H₂O to another X–H", "what_changes": "the surface", "here": "hydroxylated α-Al₂O₃(0001), with 15.3 bridging OH per nm²"}], "method": {"slab": "The slab was cut from the bulk crystal, with 4 Al–O₃–Al layers, of which the lowest is held. Each outer Al was replaced by three H. Its back is bare and relaxed. The cell has r²SCAN+rVV10's own lattice constants. For this record DFT relaxed all but the 35 held atoms of the slab's 158 (Al₄₉BH₂₂O₈₆), in a periodic cell of 12.58 by 12.58 Å at 120° (1.37 nm²) that is 22.5 Å high. Any DFT that went into making the slab beforehand, as for its lattice constants, was done in our DFT code, another plane-wave PAW code.", "dft": "Plane-wave PAW DFT in VASP 6.6.1, with a cutoff of 500 eV, the Γ point alone, Gaussian smearing of 0.01 eV and a dipole correction. Each gas is one molecule in a box, at the same cutoff. The PAW datasets are VASP's Al, B_GW, H_GW and O_GW_new, whose projectors are applied in real space on slabs. Structures were converged on r²SCAN+rVV10's own forces, to 0.03 eV/Å unless a doubt says otherwise, by our optimiser, in which a learned potential only chooses the next point. Each energy is then a single point from a fresh start, with its total moment held at a whole number. Where a closed shell on a slab had orbitals that polarise easily, or a narrow gap, a start with opposed moments was tried too, and a triplet if that won, if the gap was narrow or, in r²SCAN+rVV10, if one atom had filled and empty levels close together. A molecule with a small gap was tried at other total moments. Other methods began from r²SCAN+rVV10's moments, and on a slab kept an open shell's total. The lowest state is given, and that search can miss a lower one. The values in HSE06-D3(BJ), rev-vdW-DF2 and RPBE are such single points on r²SCAN+rVV10's structures, and not those methods' own minima or saddles. RPBE has no dispersion term, so can put a state that dispersion binds, as it does a large adsorbed molecule, far too high. Short launches in RPBE start each run, seed its spins, and print the charges of r²SCAN+rVV10's orbitals, which they then hold still. Their energies and forces, of which VASP can warn, aren't used.", "search": "Paths were searched with the potential PET-MAD (PET-MAD-S 1.6, learned from r²SCAN without spin), with D3(BJ) added. From 18 choices of reacting atoms it relaxed 211 poses with the bonds half made, tried to climb from 32 of them to saddles, and drove the bonds from 20 other starts, and found 39 paths, repeats included. The choices were of these sorts: at an OH bonded to two Al, with that group's own hydrogen; at an OH bonded to two Al, with the proton of a neighbour, an OH bonded to two Al. A second learned potential made 168 further searches for saddles. 8 of the lowest paths were then tried in DFT. The record gives one that runs downhill from the gas if there is one, and otherwise the lowest, preferring those without side reactions. Each saddle has a negative curvature in DFT, and was followed down on both sides. A lower path, or another reaction altogether, may exist.", "zero_point_terms": "They are harmonic, from the vibrations of 13 atoms at and around the reacting bonds, with all the others held. Each is for r²SCAN+rVV10's own states, and needn't suit a method whose value is between others. DFT's are from central differences of 0.03 Å, which soften the turning of an X–H, so that a free H₂'s or HF's reads up to about 200i cm⁻¹. "}, "known_errors": ["This sort of step hasn't been checked against measurements. Where 17 of our saddles' energies from the gas were set against experiments, mostly for small molecules on silicon and metals, r²SCAN+rVV10 was off by 0.38 eV on average (70% of their mean size), and too low in 16. On the same structures the error was 0.30 eV (55%) in rev-vdW-DF2, 0.28 eV (51%) in RPBE. These checks, and any counts of repeated searches, are from calculations in our DFT code, another code. On our DFT code's structures for 81 cases, VASP's barriers and energies differed from that code's by a mean 0.016 eV in r²SCAN+rVV10 (1.4% of their mean size), by 0.009 eV or less in HSE06-D3(BJ) and RPBE (under 1%), and by 0.031 eV in rev-vdW-DF2 (3%). In the 38 quickest of 64 cases that were repeated whole, r²SCAN+rVV10's values differed by a median 0.013 eV (1%). But three of those searches ended with another path or site, and had values up to fourfold, or 1.5 eV, apart.", "In 97 random steps of this kind, searched with one potential, a second search with twice the tries found a path more than 0.1 eV lower, or one with no barrier, in 16, where barriers averaged 0.9 eV. Three slower ones hadn't ended, and neither search can find a mechanism that wasn't among its routes.", "In our DFT code, a finer k-mesh moved barriers and reaction energies by under 0.01 eV on average (under 1%), and by 0.17 eV at most.", "Energies are electronic ones, extrapolated to no smearing, with no zero-point, thermal or entropy terms and no spin–orbit coupling. They hold for this slab and coverage, and the slab's size wasn't varied for this case."], "doubts": ["Some of these results are doubtful; see the notes after them."], "reacting_bonds": {"site_and_mechanism": "at an OH bonded to two Al, with the proton of a neighbour, an OH bonded to two Al", "bonds_to_form": ["H140–O154", "B153–O128"], "bonds_to_break": ["O121–H140"], "pairs_that_the_search_drew_together": ["H157–O121"], "bonds_free_to_break_or_stay": ["B153–O154", "O128–H157"]}, "outcome": "One saddle was found on the path.", "values": [{"quantity": "barrier"}, {"quantity": "reverse barrier"}, {"quantity": "reaction energy", "definition": "The energy of the products apart less that of the surface before the step. It's negative where the step releases energy. The surface after was relaxed from this path's end, and may not be in its lowest form.", "eV": {"r²SCAN+rVV10": 1.22, "HSE06-D3(BJ)": 1.11, "rev-vdW-DF2": 1.1, "RPBE": 0.6}, "agreement": "The slab's 3 methods with dispersion agree on the sign, and span 0.12 eV, or 10% of r²SCAN+rVV10's value. RPBE, without dispersion, has the same sign as r²SCAN+rVV10.", "zero_point_term_to_add_eV": {"r²SCAN+rVV10": -0.16}}, {"quantity": "reaction energy to the lowest product found", "definition": "The same equation's energy, to the lowest product of a separate search over sites and conformers, which a learned potential proposed and DFT relaxed. No path to that product was calculated. This case's series take this value. Its route or site, before it relaxed: with the B set on two O of the face's, in a search over the places beside its anchor. In it O133 is bonded to B153, Al107 and Al105; B153 is bonded to O133, O114 and O154.", "eV": {"r²SCAN+rVV10": 1.15, "HSE06-D3(BJ)": 1.08, "rev-vdW-DF2": 1.01, "RPBE": 0.62}, "agreement": "The slab's 3 methods with dispersion agree on the sign, and span 0.14 eV, or 12% of r²SCAN+rVV10's value. RPBE, without dispersion, has the same sign as r²SCAN+rVV10."}, {"quantity": "reaction energy before anything leaves", "definition": "The energy of the path's end less that of the surface before the step.", "eV": {"r²SCAN+rVV10": 1.35, "HSE06-D3(BJ)": 1.31, "rev-vdW-DF2": 1.28, "RPBE": 1.39}, "agreement": "The slab's 3 methods with dispersion agree on the sign, and span 0.07 eV, or 5% of r²SCAN+rVV10's value. RPBE, without dispersion, has the same sign as r²SCAN+rVV10.", "zero_point_term_to_add_eV": {"r²SCAN+rVV10": -0.05}}, {"quantity": "desorption energy of what leaves", "definition": "The energy of the products apart less that of the path's end. It includes the surface's relaxation afterwards, and no barrier to it was searched for.", "eV": {"r²SCAN+rVV10": -0.13, "HSE06-D3(BJ)": -0.2, "rev-vdW-DF2": -0.17, "RPBE": -0.79}, "agreement": "The slab's 3 methods with dispersion agree on the sign, and span 0.07 eV, or 54% of r²SCAN+rVV10's value. RPBE, without dispersion, has the same sign as r²SCAN+rVV10.", "zero_point_term_to_add_eV": {"r²SCAN+rVV10": -0.11}}], "notes": ["HSE06-D3(BJ)'s exact exchange is on VASP's coarser grid (PRECFOCK = Fast). "], "states": {"about": "All of these are r²SCAN+rVV10's, unless a key names another method. An atom's number is its place in the cell, and a bonded neighbour is any atom within about 1.3 times the sum of the covalent radii, which at a saddle can be a mere contact. Energies count from the surface before the step, with any arriving gas far away. An imaginary wavenumber is from DFT's curvature along a direction that the optimiser's model gave, so its size is roughly a lower limit. Stiff vibrations are the harmonic ones above 1300 cm⁻¹, of the atoms around the reacting bonds alone. A slab's gap and edges are those of the whole thin slab at its k-points, surface states and underside included, so they aren't the material's own. Where a molecule has no bound empty level, its LUMO is a state of its box. The dipole is the whole cell's, and is positive where its positive end is on top. Bader's charges are from VASP's smooth valence density, in basins that critic2 found, and in tests lay up to 0.23 e from those of our DFT code (about 6% of Si's, and 10% of H's). ", "in_order": [{"state": "the surface before the step", "is": "a minimum", "energy_eV": 0.0, "lengths_Å": {"H140–O154": 3.75, "B153–O128": 3.02, "O121–H140": 0.97, "H157–O121": 2.44, "B153–O154": 1.36, "O128–H157": 0.96}, "stiff_vibrations_per_cm": [1378, 1450, 3237, 3667, 3795, 3826], "bonded_neighbours_Å": {"H140": "O121 0.97", "B153": "O114 1.36, O154 1.36, O156 1.40", "O154": "H155 0.99, B153 1.36", "H157": "O128 0.96"}, "bader_charges_e": {"O121": -1.51, "O128": -1.48, "H140": 0.67, "B153": 2.38, "O154": -1.49, "H157": 0.64}, "gap_eV": {"r²SCAN+rVV10": 5.1, "HSE06-D3(BJ)": 5.8}, "band_edges_from_the_vacuum_eV": {"r²SCAN+rVV10": {"highest_filled": -5.78, "lowest_empty": -0.68}, "HSE06-D3(BJ)": {"highest_filled": -6.55, "lowest_empty": -0.75}}, "dipole_e_Å": 0.68}, {"state": "the path's start", "is": "a minimum", "energy_eV": 0.23, "lengths_Å": {"H140–O154": 1.79, "B153–O128": 2.85, "O121–H140": 0.97, "H157–O121": 2.33, "B153–O154": 1.4, "O128–H157": 0.96}}, {"state": "the saddle", "is": "a saddle", "lengths_Å": {"H140–O154": 1.47, "B153–O128": 1.85, "O121–H140": 1.02, "H157–O121": 1.05, "B153–O154": 1.45, "O128–H157": 1.49}, "angles_deg": {"O121–H140–O154": 148, "B153–O154–H140": 103, "O154–B153–O128": 108, "H157–O128–B153": 90}, "imaginary_wavenumber_per_cm": 229, "stiff_vibrations_per_cm": [1311, 1686, 2324, 2822, 3585, 3827], "bonded_neighbours_Å": {"O121": "H140 1.02, H157 1.05, Al107 1.89", "H140": "O121 1.02", "B153": "O156 1.39, O114 1.43, O154 1.45, O128 1.85", "O154": "H155 0.96, B153 1.45", "H157": "O121 1.05"}, "bader_charges_e": {"O121": -1.45, "O128": -1.56, "H140": 0.68, "B153": 2.39, "O154": -1.43, "H157": 0.66}, "gap_eV": {"r²SCAN+rVV10": 5.2, "HSE06-D3(BJ)": 5.98}, "dipole_e_Å": 0.41, "other_bonds_since_the_reactants": "Al100–O121 parted"}, {"state": "the path's end", "is": "a minimum", "energy_eV": 1.35, "lengths_Å": {"H140–O154": 1.04, "B153–O128": 1.47, "O121–H140": 1.4, "H157–O121": 0.97, "B153–O154": 1.64, "O128–H157": 2.49}, "stiff_vibrations_per_cm": [1555, 2492, 3617, 3696, 3797], "bonded_neighbours_Å": {"H140": "O154 1.04", "B153": "O156 1.41, O128 1.47, O114 1.47, O154 1.64", "O154": "H155 0.96, H140 1.04, B153 1.64", "H157": "O121 0.97"}, "bader_charges_e": {"O121": -1.47, "O128": -1.65, "H140": 0.68, "B153": 2.41, "O154": -1.34, "H157": 0.66}, "gap_eV": {"r²SCAN+rVV10": 5.05, "HSE06-D3(BJ)": 5.85}, "dipole_e_Å": 0.46}, {"state": "the surface after the step", "is": "a minimum", "lengths_Å": {"B153–O128": 1.36, "H157–O121": 0.96, "O128–H157": 2.41}, "stiff_vibrations_per_cm": [1303, 1433, 3728, 3826], "bonded_neighbours_Å": {"H157": "O121 0.96"}, "bader_charges_e": {"O121": -1.5, "O128": -1.65, "B153": 2.39, "H157": 0.65}, "gap_eV": {"r²SCAN+rVV10": 5.26, "HSE06-D3(BJ)": 5.97}, "band_edges_from_the_vacuum_eV": {"r²SCAN+rVV10": {"highest_filled": -6.01, "lowest_empty": -0.76}, "HSE06-D3(BJ)": {"highest_filled": -6.79, "lowest_empty": -0.82}}, "dipole_e_Å": 0.51}, {"state": "the leaving gas", "is": "a molecule of H₂O", "lengths_Å": {"H140–O154": 0.96}, "stiff_vibrations_per_cm": [1636, 3781, 3885], "bonded_neighbours_Å": {"H140": "O154 0.96", "O154": "H155 0.96, H140 0.96"}, "bader_charges_e": {"H140": 0.62, "O154": -1.25}, "homo_lumo_gap_eV": {"r²SCAN+rVV10": 7.2, "HSE06-D3(BJ)": 7.96}}]}, "structures": {"about": "Positions in Å of the reacting groups and the atoms that hold them, with the vacuum along +z. The slab is periodic in its plane, so two bonded atoms may be printed a cell apart. The minima and saddles are r²SCAN+rVV10's."}, "notes_on_the_results": {"doubts": ["The products apart lie below the path's end, so the surface or the molecule has rearranged, and the desorption energy is no plain binding energy."]}, "run_times": ["search for the lowest product with the learned potential PET-MAD and D3(BJ), 4 runs (158 to 160 atoms): 299 to 744 s each on 16 vCPUs (AMD EPYC, Intel Xeon).", "first guesses at the step's saddles with the learned potential PET-MAD and D3(BJ), 4 runs (158 to 160 atoms): 375 to 735 s each on 16 vCPUs (AMD EPYC, Intel Xeon).", "relaxations with a learned potential, and not DFT, 4 runs (155 to 158 atoms): 19 to 44 s each on one shared H100.", "checks of the proposed structures with the learned potential PET-MAD and D3(BJ), 5 runs (158 to 160 atoms): 38 to 122 s each on 8 vCPUs (AMD EPYC, Intel Xeon).", "r²SCAN+rVV10 relaxation in VASP, with the learned potential PET-MAD choosing the steps (154 atoms): 700 s on 16 vCPUs (AMD EPYC).", "r²SCAN+rVV10 single point in VASP, after a rough start in RPBE, 26 runs (154 to 158 atoms): 245 to 1,105 s each on 32 vCPUs (AMD EPYC, Intel Xeon).", "r²SCAN+rVV10 relaxation of a molecule in VASP, with the learned potential PET-MAD choosing the steps, 3 runs (3 to 4 atoms): 92 to 182 s each on 8 vCPUs (AMD EPYC, Intel Xeon).", "r²SCAN+rVV10 single point of a molecule in VASP, after a rough start in RPBE, 3 runs (3 to 4 atoms): 86 to 129 s each on 8 vCPUs (AMD EPYC, Intel Xeon).", "r²SCAN+rVV10 relaxation in VASP, with the learned potential PET-MAD choosing the steps, 22 runs (155 to 158 atoms): 310 to 1,308 s each on 32 vCPUs (AMD EPYC, Intel Xeon).", "relaxations with the learned potential PET-MAD and D3(BJ), 4 runs (155 to 158 atoms): 101 to 253 s each on 16 vCPUs (AMD EPYC, Intel Xeon).", "search for the step's paths with the learned potential PET-MAD and D3(BJ) (158 atoms): 3,533 s on 16 vCPUs (AMD EPYC).", "searches for saddles and their ends with a learned potential, and not DFT, 3 runs (158 atoms): 27 to 155 s each on one shared H100.", "turning groups about their bonds, with no energies: 3 s on 4 vCPUs (AMD EPYC).", "r²SCAN+rVV10 search for saddles and their ends in VASP, with the learned potential PET-MAD choosing the steps (158 atoms): 9,067 s on 32 vCPUs (AMD EPYC).", "rev-vdW-DF2 single point in VASP, after a rough start in RPBE, 5 runs (155 to 158 atoms): 260 to 392 s each on 16 vCPUs (AMD EPYC, Intel Xeon).", "RPBE single point in VASP, after a rough start in RPBE, 5 runs (155 to 158 atoms): 153 to 280 s each on 16 vCPUs (AMD EPYC, Intel Xeon).", "HSE06-D3(BJ) single point in VASP, after a rough start in RPBE, 5 runs (155 to 158 atoms): 585 to 753 s each on 32 vCPUs (AMD EPYC, Intel Xeon).", "rev-vdW-DF2 single point of a molecule in VASP, after a rough start in RPBE (3 atoms): 30 s on 8 vCPUs (AMD EPYC).", "RPBE single point of a molecule in VASP, after a rough start in RPBE (3 atoms): 15 s on 8 vCPUs (AMD EPYC).", "HSE06-D3(BJ) single point of a molecule in VASP, after a rough start in RPBE (3 atoms): 24 s on 8 vCPUs (AMD EPYC).", "r²SCAN+rVV10 force constants by finite differences in VASP, 4 runs (155 to 158 atoms): 4,243 to 10,466 s each on 32 vCPUs (AMD EPYC, Intel Xeon).", "r²SCAN+rVV10 force constants by finite differences in VASP (3 atoms): 311 s on 8 vCPUs (AMD EPYC)."]}